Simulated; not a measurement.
{"formula": "Hf6VBi2", "space_group": "P-62m", "property": "electric field gradients and quadrupole couplings", "method": {"name": "r²SCAN", "program": "dft", "known_error": "In our tests on 74 crystals, none a known magnet or with a U, 83 quadrupole couplings lay typically 10% from the measured ones, but small ones can be far off, and in four salts with nearly degenerate d orbitals Fe's Mössbauer splittings were mostly 1.6 to 3 times too large."}, "notes": ["The gradients are for atoms at rest. Vzz is the tensor's principal value of largest size. A coupling is the size of eQVzz/h, for the isotope's tabulated quadrupole moment Q (Stone, IAEA, INDC(NDS)-0833, 2021, and for Bi arXiv:2503.19488). A site's number counts its element's sites in the structure's order. The gradients are calculated with harder PAW data than usual, which can change the gradients at elements other than Bi by about a tenth.", "Spin–orbit coupling is left out, which can move the gradients at and beside Hf and Bi. In our tests it moved some heavy elements' by next to nothing, and Bi's in Bi₂Se₃ by over half.", "The remaining notes are on the crystal's structure and ground state.", "r²SCAN can give a metal moments that are too large, or that the real one lacks, and can choose the wrong order."], "caution": "Some of these results are doubtful; see the notes after them.", "values": {"sites": {"Hf1": {"Vzz_1e21_V_per_m2": -16.9, "asymmetry": 0.66, "isotope": "177Hf", "quadrupole_coupling_size_MHz": 1376, "highest_NQR_line_MHz": 281}, "Hf2": {"Vzz_1e21_V_per_m2": -7.44, "asymmetry": 0.82, "isotope": "177Hf", "quadrupole_coupling_size_MHz": 606, "highest_NQR_line_MHz": 120}, "V": {"Vzz_1e21_V_per_m2": 4.21, "asymmetry": 0.29, "isotope": "51V", "quadrupole_coupling_size_MHz": 5.3, "highest_NQR_line_MHz": 1.13}, "Bi": {"Vzz_1e21_V_per_m2": 2.59, "asymmetry": 0.2, "Vzz_axis": "at right angles to c (towards a neighbouring Hf)", "isotope": "209Bi", "quadrupole_coupling_size_MHz": 26.4, "highest_NQR_line_MHz": 4.39}}}, "structure": {"cell": {"a": 7.819, "c": 3.749}, "sites": [["Hf", "3f", 0.3797, 0, 0], ["Hf", "3g", 0.7604, 0, 0.5], ["V", "1a", 0, 0, 0], ["Bi", "2d", "1/3", "2/3", 0.5]], "relaxed_in": "r²SCAN", "starting_structure": "a calculated one from the Open Quantum Materials Database"}, "ground_state": {"method": "r²SCAN", "program": "dft", "energy_above_hull_meV_per_atom": 55, "magnetic_order": "antiferromagnetic", "kind_of_order_is_decided_in_this_method": false}, "notes_on_the_results": {"notes": ["By Löwdin's projections, Bi's p orbital along the axis of Vzz holds 1.25 electrons, and the two across it 1.24 each on average. These counts move charge from anions to cations, so they compare only between sites with like neighbours, and to about 0.03 electron. In our tests an imbalance of under 0.2 electron followed the gradient poorly.", "At Hf1, Hf2 and V, a coarser mesh of k-points may change the gradient by up to a quarter, or by 0.04 × 10²¹ V/m² where it is small.", "The gradients are those of the magnetic state, whose order, uneven filling of the orbitals or slight distortion can give a site a gradient or an asymmetry that the structure's symmetry forbids. Where it makes a site's atoms differ, the largest is given. Vzz runs from −16.9 to +15.1 at Hf1 and from −7.44 to −7.21 at Hf2. An NQR line leaves out the hyperfine field of that order, which would split it.", "Where the asymmetry is near 1, Vzz's sign and axis say little.", "The remaining notes are on the crystal's structure and ground state.", "The magnetic order is undecided, since the lowest states are too close to rank with confidence.", "In its magnetic order, a distortion strains the crystal by up to 0.7% and shifts atoms by up to 0.07 Å, which is averaged out in the structure that is given."]}, "run_times": {"this_property": ["r²SCAN single point with electric field gradients, 2 runs (18 atoms, spin-polarised, 800 eV cutoff): 17 min (240 k-points) and 3.3 h (468 k-points) on 16 vCPUs.", "r²SCAN single point (18 atoms, 312 k-points, spin-polarised): 8.5 min on 16 vCPUs (Intel Xeon).", "Together these used 59 vCPU-hours."]}}